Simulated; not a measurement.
{"formula": "Ge3N4", "space_group": "Fd-3m", "property": "phonon spectrum", "method": {"name": "harmonic phonons by finite displacements in r²SCAN", "program": "The DFT code for the forces and phonopy 4.13 for the interpolation, with our own scripts for the force constants and sums", "known_error": "In our tests of r²SCAN on insulators without moments, the highest optical frequency at Γ, without any longitudinal shift, was typically 1.3% from the measured one (91 crystals) and the entropy at 298 K 1.2% (62), with nine in ten within about 6 and 4%, but one soft polar mode was 30% too low."}, "notes": ["The force constants are from frozen waves at 3 distinct wavevectors, on a superlattice that is at least 11 Å across.", "The LO–TO splitting is from Born charges and ε∞ found by perturbation theory with r²SCAN.", "The sums over the modes are given whether or not the crystal survives to each temperature, and leave out anharmonicity and thermal expansion.", "An instability between the calculated wavevectors could be missed, as could a weak one to a uniform strain.", "The Debye temperature is that of a Debye spectrum with the same mean frequency, and can lie far from the usual one, which rests on the sound waves.", "The dispersion's lines are in the reciprocal axes of the conventional cell, and run from Γ up to the wave that doubles the primitive cell. A point with * is interpolated, which is least sure for the lowest branches, and can make a real mode imaginary. At ζ = 0 the longitudinal modes have their shift for that direction.", "The remaining notes are on the crystal's structure and ground state.", "The gap in r²SCAN is typically 20 to 30% too narrow, by our tests."], "caution": "The crystal's structure or ground state is in some doubt; see the notes after the results.", "values": {"has_imaginary_modes": false, "highest_frequency_cm-1": 856, "optical_frequencies_at_gamma_cm-1": [155, 155, 155, 229, 229, 229, 245, 245, 251, 251, 251, 411, 411, 411, 457, 457, 457, 459, 473, 473, 480, 480, 480, 543, 543, 543, 584, 584, 584, 669, 669, 669, 680, 680, 725, 725, 725, 827, 853], "frequencies_at_zone_boundary_cm-1": {"L": [131, 131, 154, 156, 156, 206, 206, 235, 241, 241, 264, 288, 296, 296, 316, 347, 347, 405, 476, 476, 478, 478, 496, 522, 551, 551, 568, 568, 633, 633, 635, 635, 639, 645, 694, 694, 705, 705, 763, 792, 836, 855], "X": [157, 157, 177, 177, 208, 208, 226, 226, 233, 233, 264, 264, 279, 279, 325, 325, 361, 361, 472, 472, 501, 501, 529, 529, 546, 546, 600, 600, 628, 628, 663, 663, 671, 671, 676, 676, 684, 684, 777, 777, 845, 845]}, "dispersion_cm-1": {"(ζ, 0, 0)": {"ζ = 0": [0, 0, 0, 155, 155, 155, 229, 229, 229, 245, 245, 251, 251, 251, 411, 411, 411, 457, 457, 457, 459, 473, 473, 480, 480, 543, 543, 543, 584, 584, 584, 604, 669, 669, 680, 680, 725, 725, 725, 815, 827, 853], "ζ = 1/2*": [111, 111, 156, 161, 161, 175, 211, 235, 237, 237, 242, 251, 251, 287, 374, 374, 378, 423, 463, 473, 485, 485, 503, 503, 525, 546, 546, 571, 610, 610, 611, 625, 668, 673, 673, 679, 719, 719, 742, 799, 832, 855], "ζ = 1": [157, 157, 177, 177, 208, 208, 226, 226, 233, 233, 264, 264, 279, 279, 325, 325, 361, 361, 472, 472, 501, 501, 529, 529, 546, 546, 600, 600, 628, 628, 663, 663, 671, 671, 676, 676, 684, 684, 777, 777, 845, 845]}, "(ζ, ζ, 0)": {"ζ = 0": [0, 0, 0, 155, 155, 155, 229, 229, 229, 245, 245, 251, 251, 251, 411, 411, 411, 457, 457, 457, 459, 473, 473, 480, 480, 543, 543, 543, 584, 584, 584, 604, 669, 669, 680, 680, 725, 725, 725, 815, 827, 853], "ζ = 1/2*": [111, 157, 167, 168, 178, 202, 207, 224, 229, 238, 250, 261, 281, 303, 345, 348, 354, 402, 476, 484, 490, 492, 504, 513, 538, 539, 573, 578, 606, 627, 639, 646, 649, 669, 675, 684, 711, 711, 754, 797, 834, 854], "ζ = 1": [157, 157, 177, 177, 208, 208, 226, 226, 233, 233, 264, 264, 279, 279, 325, 325, 361, 361, 472, 472, 501, 501, 529, 529, 546, 546, 600, 600, 628, 628, 663, 663, 671, 671, 676, 676, 684, 684, 777, 777, 845, 845]}, "(ζ, ζ, ζ)": {"ζ = 0": [0, 0, 0, 155, 155, 155, 229, 229, 229, 245, 245, 251, 251, 251, 411, 411, 411, 457, 457, 457, 459, 473, 473, 480, 480, 543, 543, 543, 584, 584, 584, 604, 669, 669, 680, 680, 725, 725, 725, 815, 827, 853], "ζ = 1/4*": [79, 79, 155, 161, 165, 165, 217, 217, 232, 232, 243, 253, 278, 278, 382, 382, 383, 433, 469, 469, 474, 479, 479, 511, 511, 536, 557, 557, 598, 598, 613, 623, 666, 666, 679, 679, 720, 720, 739, 808, 831, 855], "ζ = 1/2": [131, 131, 154, 156, 156, 206, 206, 235, 241, 241, 264, 288, 296, 296, 316, 347, 347, 405, 476, 476, 478, 478, 496, 522, 551, 551, 568, 568, 633, 633, 635, 635, 639, 645, 694, 694, 705, 705, 763, 792, 836, 855]}}, "density_of_states": {"bin_width_cm-1": 50, "percent_of_modes": [0, 1, 3, 9, 12, 8, 4, 4, 1, 10, 9, 4, 9, 11, 4, 4, 3, 2]}, "mean_frequency_cm-1": 463, "mean_frequency_by_element_cm-1": {"Ge": 269, "N": 609}, "debye_temperature_of_the_mean_frequency_K": 889, "widest_gap_cm-1": 12, "branch_groups": [{"branches": 40, "range_cm-1": [0, 815], "kinetic_energy_percent": {"N": 55, "Ge": 45}}, {"branches": 2, "range_cm-1": [827, 856], "kinetic_energy_percent": {"N": 97}}], "zero_point_energy_meV_per_atom": 86.2, "vibrational_free_energy_meV_per_atom": {"50 K": 86, "100 K": 86, "200 K": 81, "298 K": 70, "600 K": 5, "1000 K": -133}, "vibrational_entropy_J_per_K_mol_atoms": {"50 K": 0.3, "100 K": 2.1, "200 K": 7.6, "298 K": 13.3, "600 K": 27.1, "1000 K": 38.9}, "isochoric_heat_capacity_J_per_K_mol_atoms": {"50 K": 1.0, "100 K": 4.7, "200 K": 11.7, "298 K": 16.5, "600 K": 22.2, "1000 K": 23.9}, "isochoric_specific_heat_at_298_K_J_per_g_K": 0.422, "mean_on_site_force_constant_N_per_m": {"Ge": 371, "N": 322}, "rms_displacement_along_one_axis_at_298_K_Å": {"Ge": 0.05, "N": 0.056}, "rms_displacement_along_one_axis_at_0_K_Å": {"Ge": 0.032, "N": 0.047}}, "measured": ["Measured: highest zone-centre phonon 854 cm⁻¹ (polycrystal, Raman).", "Measured: highest zone-centre phonon 856 cm⁻¹ (powder, Raman spectroscopy).", "Measured on Ge3N4 (phase not stated): standard entropy 155 J/(mol K).", "Measured on Ge3N4 (phase not stated): standard entropy 167 J/(mol K) (298 K)."], "structure": {"origin_choice": 2, "cell": {"a": 8.215}, "sites": [["Ge", "8a", 0.125, 0.125, 0.125], ["Ge", "16d", 0.5, 0.5, 0.5], ["N", "32e", 0.2581, 0.2581, 0.2581]], "relaxed_in": "r²SCAN", "starting_structure": "a calculated one from the Materials Project"}, "ground_state": {"method": "r²SCAN", "program": "dft", "energy_above_hull_meV_per_atom": 108, "magnetic_order": "none"}, "notes_on_the_results": {"notes": ["The optical frequencies at Γ are without the shift of the longitudinal modes, which takes none above the highest.", "The zone's boundary is listed only where a wave doubles the cell. The softest mode there has 86% of its kinetic energy on Ge and 14% on N, and moves the atoms mostly across the wavevector. Ge moves furthest.", "The remaining notes are on the crystal's structure and ground state.", "The crystal lies 108 meV per atom above another structure of this formula, one from the Materials Project in space group P31c."]}, "run_times": {"this_property": ["r²SCAN single point, 5 runs (14 atoms, 128 k-points): 6 to 18 s each on 4 vCPUs (AMD EPYC), summing to 72 s.", "r²SCAN single point, 10 runs (28 atoms, 64 k-points): 8 to 18 s each on 16 vCPUs (AMD EPYC), summing to 2.3 min.", "r²SCAN DFPT permittivity and Born charges with their ground state (14 atoms, 5×5×5 k-mesh, further k-points of its own for the field's response): 10 s on 16 vCPUs (AMD EPYC).", "phonopy, phonon spectrum and thermal properties from given force constants (14 atoms): 2 s on 4 vCPUs (AMD EPYC).", "phonopy, phonon density of states from given force constants (14 atoms): 2 s on 4 vCPUs (AMD EPYC).", "phonopy, phonon dispersion from given force constants (14 atoms): 2 s on 4 vCPUs (AMD EPYC).", "Together these used 45 vCPU-minutes."]}}